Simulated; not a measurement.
{"formula": "Ba6Al4(B6O13)(B6O14)(BO3)2", "space_group": "P-1", "property": "relaxed structure and ground state", "method": {"name": "revPBE+D3", "program": "dft", "in_general": "The crystal is relaxed with density functional theory in a plane-wave PAW code, using revPBE+D3, with spin. That is revPBE, a GGA functional, with the D3(BJ) correction for dispersion forces. DFT starts from a learned potential's guess (PET-MAD or PET-OMat) where that lies near the starting structure, and from the starting structure too where the guess goes far. A few collinear magnetic orders are tried wherever a moment survives, and the relaxation keeps the starting symmetry unless such an order lowers it. All this is at 0 K, for perfectly ordered crystals, without zero-point energy, spin–orbit coupling or a Hubbard U."}, "values": {"volume_Å3_per_atom": 12.69, "density_g_per_cm3": 3.7, "formation_energy_eV_per_atom": -2.688, "band_gap_eV": 4.85, "least_direct_gap_eV": 4.85, "magnetic_order": "none"}, "structure": {"cell": {"a": 7.061, "b": 13.944, "c": 14.823, "alpha": 86.56, "beta": 88.95, "gamma": 83.31}, "sites": [["Ba", "2i", 0.0422, 0.1455, 0.2441], ["Ba", "2i", 0.048, 0.6399, 0.2435], ["Ba", "2i", 0.2106, 0.9051, 0.4542], ["Ba", "2i", 0.2183, 0.4091, 0.4532], ["Ba", "2i", 0.4225, 0.8873, 0.1746], ["Ba", "2i", 0.4347, 0.3915, 0.1701], ["Al", "2i", 0.0507, 0.5927, 0.9661], ["Al", "2i", 0.0637, 0.1764, 0.9577], ["Al", "2i", 0.282, 0.6423, 0.6276], ["Al", "2i", 0.2891, 0.141, 0.6282], ["B", "2i", -0.0007, 0.6091, 0.7703], ["B", "2i", 0.0117, 0.1139, 0.7734], ["B", "2i", 0.1567, 0.6723, 0.4458], ["B", "2i", 0.1612, 0.1707, 0.4471], ["B", "2i", 0.2318, 0.3652, 0.9335], ["B", "2i", 0.2514, 0.8638, 0.9241], ["B", "2i", 0.4149, 0.4454, 0.6486], ["B", "2i", 0.4217, 0.1171, 0.0344], ["B", "2i", 0.424, 0.6279, 0.0345], ["B", "2i", 0.4274, 0.9441, 0.6484], ["B", "2i", 0.4268, 0.7247, 0.3384], ["B", "2i", 0.4278, 0.2279, 0.3381], ["B", "2i", 0.4761, 0.3728, 0.8038], ["B", "2i", 0.4976, 0.1265, 0.1992], ["O", "2i", 0.0484, 0.3659, 0.141], ["O", "2i", 0.0476, 0.8485, 0.1422], ["O", "2i", 0.0659, 0.8599, 0.9457], ["O", "2i", 0.0692, 0.5946, 0.4269], ["O", "2i", 0.079, 0.0926, 0.424], ["O", "2i", 0.0791, 0.3019, 0.9635], ["O", "2i", 0.0899, 0.9501, 0.2636], ["O", "2i", 0.1046, 0.451, 0.2717], ["O", "2i", 0.1209, 0.4602, 0.9517], ["O", "2i", 0.1446, 0.6564, 0.7277], ["O", "2i", 0.166, 0.1536, 0.7321], ["O", "2i", 0.1683, 0.1992, 0.5352], ["O", "2i", 0.1769, 0.7041, 0.5318], ["O", "2i", 0.2241, 0.7298, 0.3728], ["O", "2i", 0.2312, 0.2321, 0.3783], ["O", "2i", 0.2876, 0.6275, 0.9709], ["O", "2i", 0.299, 0.1151, 0.9651], ["O", "2i", 0.2921, 0.3503, 0.8408], ["O", "2i", 0.3079, 0.86, 0.835], ["O", "2i", 0.3422, 0.5219, 0.5926], ["O", "2i", 0.3498, 0.0203, 0.5939], ["O", "2i", 0.3728, 0.103, 0.1241], ["O", "2i", 0.3937, 0.5991, 0.1245], ["O", "2i", 0.3879, 0.8724, 0.9901], ["O", "2i", 0.4, 0.3461, 0.9944], ["O", "2i", 0.4057, 0.2113, 0.24], ["O", "2i", 0.4174, 0.708, 0.2406], ["O", "2i", 0.4438, 0.8527, 0.6163], ["O", "2i", 0.4513, 0.3558, 0.6128], ["O", "2i", 0.4485, 0.4592, 0.7382], ["O", "2i", 0.4873, 0.9587, 0.735], ["O", "2i", 0.4912, 0.8181, 0.3517], ["O", "2i", 0.5028, 0.6797, 0.6528]], "relaxed_in": "revPBE+D3", "starting_structure": "a measured one from the Crystallography Open Database", "before_relaxation": {"space_group": "P-1", "cell": {"a": 7.007, "b": 13.88, "c": 14.702, "alpha": 86.48, "beta": 88.99, "gamma": 83.46}, "sites": [["Ba", "2i", 0.0414, 0.1458, 0.2423], ["Ba", "2i", 0.0496, 0.6409, 0.242], ["Ba", "2i", 0.2122, 0.9055, 0.4539], ["Ba", "2i", 0.2159, 0.408, 0.4531], ["Ba", "2i", 0.428, 0.8879, 0.175], ["Ba", "2i", 0.4365, 0.3904, 0.172], ["Al", "2i", 0.0504, 0.5927, 0.965], ["Al", "2i", 0.0606, 0.1786, 0.9574], ["Al", "2i", 0.2824, 0.6418, 0.6267], ["Al", "2i", 0.2862, 0.1408, 0.6279], ["B", "2i", 0.0008, 0.6096, 0.7693], ["B", "2i", 0.009, 0.1146, 0.7731], ["B", "2i", 0.1579, 0.671, 0.4459], ["B", "2i", 0.1603, 0.1692, 0.4467], ["B", "2i", 0.2328, 0.3674, 0.932], ["B", "2i", 0.2532, 0.8631, 0.9257], ["B", "2i", 0.4165, 0.4451, 0.6478], ["B", "2i", 0.4184, 0.1189, 0.0344], ["B", "2i", 0.4239, 0.6253, 0.0346], ["B", "2i", 0.4251, 0.9444, 0.6487], ["B", "2i", 0.4297, 0.7249, 0.3384], ["B", "2i", 0.431, 0.2268, 0.3397], ["B", "2i", 0.4791, 0.3731, 0.8033], ["B", "2i", 0.4978, 0.1275, 0.1992], ["O", "2i", 0.0455, 0.3628, 0.1416], ["O", "2i", 0.0495, 0.8474, 0.1429], ["O", "2i", 0.0704, 0.8541, 0.9475], ["O", "2i", 0.0718, 0.5944, 0.4251], ["O", "2i", 0.0781, 0.0927, 0.4229], ["O", "2i", 0.0804, 0.3062, 0.963], ["O", "2i", 0.0959, 0.9496, 0.2626], ["O", "2i", 0.1057, 0.45, 0.2699], ["O", "2i", 0.1167, 0.4602, 0.9514], ["O", "2i", 0.1481, 0.6542, 0.7271], ["O", "2i", 0.1618, 0.1524, 0.731], ["O", "2i", 0.1637, 0.197, 0.5353], ["O", "2i", 0.1713, 0.7014, 0.5326], ["O", "2i", 0.2299, 0.7291, 0.3744], ["O", "2i", 0.2335, 0.2306, 0.3796], ["O", "2i", 0.2888, 0.6241, 0.9712], ["O", "2i", 0.2939, 0.117, 0.9666], ["O", "2i", 0.2939, 0.3541, 0.84], ["O", "2i", 0.3095, 0.8564, 0.8363], ["O", "2i", 0.3438, 0.5227, 0.5926], ["O", "2i", 0.3489, 0.0215, 0.5949], ["O", "2i", 0.373, 0.1035, 0.1245], ["O", "2i", 0.3898, 0.5997, 0.1251], ["O", "2i", 0.3916, 0.869, 0.9908], ["O", "2i", 0.3989, 0.3515, 0.9935], ["O", "2i", 0.407, 0.2103, 0.2415], ["O", "2i", 0.4196, 0.7079, 0.2417], ["O", "2i", 0.4431, 0.8547, 0.616], ["O", "2i", 0.448, 0.356, 0.6131], ["O", "2i", 0.4587, 0.4586, 0.7366], ["O", "2i", 0.4843, 0.9577, 0.7363], ["O", "2i", 0.4966, 0.8169, 0.3523], ["O", "2i", 0.4998, 0.6813, 0.6508]]}}, "measured": ["The calculation began from the structure of COD 1560698 (Chen et al., Journal of Solid State Chemistry, 2016, doi:10.1016/j.jssc.2016.10.014)."], "notes_on_the_results": {"notes": ["Relaxed Ba₆Al₄(B₆O₁₃)(B₆O₁₄)(BO₃)₂: space group P-1, 114 atoms in the primitive cell, 12.69 Å³ per atom, 3.70 g/cm³", "Neighbours: Ba1 has 9 O (8 at 2.71 to 2.97 and 1 at 3.35 Å) [1 more O at 3.48 Å]. Ba2 has 9 O at 2.63 to 3.24 Å [2 more O at 3.57 to 3.67 Å]. Ba3 and Ba4 have 10 O at 2.68 to 3.44 Å [more O from 3.96 Å]. Ba5 has 9 O at 2.63 to 3.22 Å [1 more O at 3.69 Å]. Ba6 has 9 O (8 at 2.69 to 2.92 and 1 at 3.34 Å) [1 more O at 3.76 Å]. Al1 has 5 O at 1.78 to 1.98 Å. Al2, Al3 and Al4 have 4 O at 1.74 to 1.79 Å [AlO₄ tetrahedron, angles 103 to 117°]. B1, B2, B3, B4, B6, B7, B8, B9 and B10 have 3 O at 1.35 to 1.42 Å. B5, B11, B12, B13 and B14 have 4 O at 1.44 to 1.51 Å. O1, O2, O10, O20 and O21 have 1 B at 1.36 to 1.42 Å, 1 Al at 1.76 to 1.79 Å (B–O–Al 124 to 136°) and 2 Ba (1 at 2.82 to 2.97 and 1 at 3.19 to 3.44 Å). O3, O13, O16 and O17 have 1 B at 1.35 to 1.39 Å, 1 Al at 1.75 to 1.80 Å (B–O–Al 126 to 137°) and 1 Ba at 2.83 to 3.00 Å. O4, O5, O7 and O8 have 1 B at 1.35 to 1.36 Å and 3 Ba at 2.63 to 2.98 Å. O6 has 1 B at 1.51 Å, 2 Al at 1.77 and 1.98 Å and 1 Ba at 3.24 Å. O9 has 1 B at 1.49 Å and 2 Al at 1.88 Å. O11 and O12 have 1 B at 1.39 Å, 1 Al at 1.74 to 1.76 Å (B–O–Al 130 to 135°) and 2 Ba at 3.13 to 3.22 Å. O14, O15, O22, O23, O26 and O27 have 2 B at 1.38 to 1.51 Å (119 to 129° apart) and 2 Ba at 2.63 to 3.04 Å. O18, O19, O24, O25, O28, O29, O30 and O31 have 2 B at 1.37 to 1.50 Å (117 to 125° apart) and 1 Ba at 2.71 to 2.95 Å. O32 and O33 have 1 B at 1.45 Å, 1 Al at 1.75 Å (B–O–Al 135°) and 2 Ba at 2.69 to 2.77 Å. The shortest Al–Al distance is 2.88 Å, Ba–B 3.15 Å and Ba–Al 3.57 Å.", "Formation energy: −2.688 eV per atom, from bcc Ba (space group Im-3m), fcc Al (space group Fm-3m), α-rhombohedral B (space group R-3m) and O₂ molecules.", "Magnetism: no moments survive from a start with parallel spins.", "Band gap (revPBE+D3): 4.85 eV, direct, at Γ."]}, "run_times": {"this_calculation": ["The learned potential PET-MAD, first guess at the structure, which DFT may not use (114 atoms): 1.8 min on 4 vCPUs (AMD EPYC).", "revPBE+D3 single point, 2 runs (114 atoms): 51 s (36 k-points) and 1.8 min (8 k-points, spin-polarised) on 16 vCPUs (AMD EPYC).", "revPBE+D3 relaxation (114 atoms, 8 k-points, 9 steps): 45 s on 16 vCPUs (AMD EPYC).", "revPBE+D3 single point with band energies, 2 runs (114 atoms, 8 k-points): 28 s (bands at 7 k-points) and 63 s (bands at 42 k-points) on 16 vCPUs (AMD EPYC).", "s-dftd3, D3 dispersion energies at several volumes (114 atoms): 1 s on 4 vCPUs (AMD EPYC).", "Together these used 85 vCPU-minutes."]}}